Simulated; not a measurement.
{"formula": "K2AuAsS4", "space_group": "P2_1/m", "property": "electric field gradients and quadrupole couplings", "method": {"name": "r²SCAN+rVV10", "program": "dft", "known_error": "These runs use's own PAW data, which differ from the ground state's."}, "notes": ["The gradients are for atoms at rest. Vzz is the tensor's principal value of largest size. A coupling is the size of eQVzz/h, for the isotope's tabulated quadrupole moment Q (Stone, IAEA, INDC(NDS)-0833, 2021). A site's number counts its element's sites in the structure's order.", "Spin–orbit coupling is left out, which can move the gradients at and beside Au. In our tests it moved some heavy elements' by next to nothing, and Bi's in Bi₂Se₃ by over half."], "caution": "Some of these results are doubtful; see the notes after them.", "structure": {"cell": {"a": 6.48, "b": 6.84, "c": 9.457, "beta": 91.64}, "sites": [["K", "2e", 0.1971, 0.25, 0.5352], ["K", "2e", 0.5486, 0.25, 0.1622], ["Au", "2a", 0, 0, 0], ["As", "2e", 0.7183, 0.25, 0.7195], ["S", "2e", 0.4368, 0.25, 0.8319], ["S", "2e", 0.6894, 0.25, 0.4935], ["S", "4f", 0.0985, 0.0159, 0.2349]], "relaxed_in": "r²SCAN+rVV10", "starting_structure": "a calculated one from the Materials Project"}, "values": {"sites": {"K1": {"Vzz_1e21_V_per_m2": -0.97, "asymmetry": 0.49, "isotope": "39K", "quadrupole_coupling_size_MHz": 1.41, "highest_NQR_line_MHz": 0.735}, "K2": {"Vzz_1e21_V_per_m2": 0.88, "asymmetry": 0.38, "isotope": "39K", "quadrupole_coupling_size_MHz": 1.29, "highest_NQR_line_MHz": 0.66}, "Au": {"Vzz_1e21_V_per_m2": -54.5, "asymmetry": 0.46, "Vzz_axis": "towards a neighbouring S", "isotope": "197Au", "quadrupole_coupling_size_MHz": 721, "highest_NQR_line_MHz": 373}, "As": {"Vzz_1e21_V_per_m2": -5.07, "asymmetry": 0.76, "isotope": "75As", "quadrupole_coupling_size_MHz": 38.1, "highest_NQR_line_MHz": 20.8}, "S1": {"Vzz_1e21_V_per_m2": 23.5, "asymmetry": 0.03, "isotope": "33S", "quadrupole_coupling_size_MHz": 39.5, "highest_NQR_line_MHz": 19.7}, "S2": {"Vzz_1e21_V_per_m2": 22.7, "asymmetry": 0.03, "isotope": "33S", "quadrupole_coupling_size_MHz": 38.1, "highest_NQR_line_MHz": 19.1}, "S3": {"Vzz_1e21_V_per_m2": 18.1, "asymmetry": 0.86, "isotope": "33S", "quadrupole_coupling_size_MHz": 30.4, "highest_NQR_line_MHz": 17.0}}}, "ground_state": {"method": "r²SCAN+rVV10", "program": "dft", "energy_above_hull_meV_per_atom": 0, "magnetic_order": "none"}, "notes_on_the_results": {"notes": ["By Löwdin's projections in the DFT code, Au's d orbitals hold 9.67 electrons, and dxy + dx²−y² − (dxz + dyz)/2 − dz² is +0.26, with z along the axis of Vzz. These counts move charge from anions to cations, so they compare only between sites with like neighbours, and to about 0.03 electron. A positive imbalance makes Vzz more positive, but uneven p orbitals, which aren't counted, often outweigh it.", "The gradient at Au is less sure than the known error says. Those of linear gold(I) were 11 to 38% too small, and those of square-planar gold(III) up to 1.9 mm/s off, most of all where the measured one is near zero.", "Where the asymmetry is near 1, Vzz's sign and axis say little.", "The remaining notes are on the crystal's structure and ground state.", "At its size, the gap in r²SCAN+rVV10 is typically 20 to 40% too narrow, by our tests, and can be under half the real one."]}, "run_times": {"this_property": ["r²SCAN+rVV10 single point with electric field gradients (16 atoms, 96 k-points): 72 s on 4 vCPUs (Intel Xeon).", "r²SCAN+rVV10 single point (16 atoms, 96 k-points): 14 s on 16 vCPUs (AMD EPYC).", "Together these used 8.5 vCPU-minutes."]}}